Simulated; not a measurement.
{"property": "formation energy and charge levels of a defect in a 2D semiconductor or insulator", "host": "monolayer WSe₂ (2H)", "formula": "WSe2", "defect": "Mo on a site of W", "symbol": "Mo_W", "series": ["Atoms on a site of W, in monolayer WSe₂, with what is put in changing", "Monolayers with Mo on the site of a cation, with the host changing", "Mo_W in monolayer WSe₂, with the biaxial strain changing"], "method": "Plane-wave PAW DFT in our DFT code, on a free-standing monolayer that repeats only in its plane, with no symmetry and no vibrations. r²SCAN+rVV10 made 54 rough relaxations in a cell of 48 sites at one k-point, from different sites, remade bonds, random moves and net spins, and from the lowest neutral shapes among 120 relaxations in the learned potential PET-MAD and in another. r²SCAN+rVV10 relaxed the lowest few at each charge in the main cell of 108 sites at Γ, and HSE06, which has no dispersion here, relaxed the lowest few of those, and each charge's shape at the next. r²SCAN+rVV10 also tried HSE06's lowest. rev-vdW-DF2 relaxed only r²SCAN+rVV10's lowest, or failing that HSE06's. Each of these three functionals has its own lattice, which is held. Forces were brought under 0.025 eV/Å. The charges from −2 to +2 were tried. The screened hybrid is a single point on HSE06's structure. It is r²SCAN with a share of exact exchange that follows the sheet's calculated screening, from 6% at short range to 100% at long range. Spin–orbit coupling is only in the values that name it, which are single points with any moment along the normal. Each listed charge's lowest state in the main cell was tested by our DFT code's search for lower electronic states. A charged cell is corrected to a lone defect by our own form of the dielectric-slab correction (after Komsa and others, Phys. Rev. X 4, 031044), with r²SCAN+rVV10's static polarisabilities and the far atoms' potentials. The large cell has 243 sites.", "lab_check_and_known_error": "This kind missed its lab check for levels, sites and ionisation energies, and passed it for the type of doping. The levels were measured by tunnelling in Mo and W dichalcogenides on substrates, while these sheets are free, and are themselves uncertain by 0.1 to 0.35 eV. With spin–orbit shifts added, HSE06's one-electron levels missed 21 measured depths by 0.30 eV on average (14% of the gap, against a mark of 10%), mostly by being shallower, and ordered 87% of clearly different pairs rightly. Its charge transition levels missed 12 by 0.29 eV (15%), the screened hybrid's by 0.27 (14%), and both ordered only 55% rightly. HSE06 had the measured type of doping in 24 of 26 cases, and the site, shape or spin in 10 of 14, some of them measured on thicker crystals, and two hosts' ionisation energies missed by 3% on average. Before doubtful measurements were set aside those were 25 of 29, 10 of 15 and, for three hosts, 6%. No formation energy was checked against a measurement. In r²SCAN+rVV10, and mostly in Mo and W dichalcogenides, a cell about twice as large moved formation energies and levels by 0.02 eV on average (under 1% of the mean energy or gap), though a shallow carrier's can move by 0.2. In that functional VASP repeated 49 formation energies to 0.02 eV on average (0.7% of their mean size), and 99 levels to under 0.01 eV (0.3% of the gap). In 59 cases from across this kind, a search with three times the starts found an HSE06 state that was over 0.1 eV lower (4% of a typical gap) at 10 of 195 charges, by up to 0.85 eV, though at none in a Mo or W dichalcogenide.", "definitions": "A defect counts as named while its guests stay near their sites and no other atom leaves its own by most of a bond. Other defects of the same atoms, such as swaps, weren't searched in full. Charge transition levels are thermodynamic, between the lowest shapes and spins found at each charge, and include the weakly screened energy of charging a sheet in vacuum. Of the band gaps, only the screened hybrid's and G₀W₀'s have that energy too, so a level just beyond another method's edge (a negative depth) can be inside a free sheet's gap. The screened hybrid's depths can be a few tenths of an eV too large, as its gap is mostly wider than G₀W₀'s and lacks spin–orbit coupling. A substrate or a dielectric would narrow the gap, and make donors and acceptors shallower. A carrier spreads over the cell if its mean weight on the outer half of the atoms is over 60% of that on all. A charge that is only such a carrier isn't counted, and a method that doesn't hold a charge has no value for its levels. A defect that is positive at mid-gap acts as a donor, and one that is negative as an acceptor, while a neutral one may still be a deep trap. There two charges are given where a level lies within 0.1 eV, and a neutral defect's spread carrier counts as given up. The screening length is 2π times the in-plane polarisability. One-electron levels are Kohn–Sham eigenvalues above that method's valence band, aligned by the far atoms with no charge correction. They're among the ten bands on either side of the last filled one, less those that spread over the cell. Without spin or spin–orbit coupling each holds two electrons. HSE06's solid reservoirs have r²SCAN+rVV10's cells, which are scaled to its own minimum unless they hold layers, chains or molecules. In a limit that is rich in one of the host's elements, the monolayer sets the other's, and no further compound is considered. A method in which the monolayer is unstable against its elements has no such limits. Heights count from the bent sheet, and nearest atoms are in Å from the defect's middle, with z along the normal. Moments are Hirshfeld's. A small v is a vacancy.", "notes": ["At the charge +2, r²SCAN+rVV10 didn't hold a further hole at the defect.", "At the charge +1, r²SCAN+rVV10 didn't hold a further hole at the defect.", "At the charge -2, HSE06 didn't hold a further electron at the defect.", "In the screened hybrid the charge -1 is stable over less than 0.15 eV, which is within the method's error."], "host_values": {"lattice_constants_Å": {"HSE06": [3.287], "r²SCAN+rVV10": [3.299], "rev-vdW-DF2": [3.304]}, "bonds_in_HSE06_Å": {"W–Se": [2.52]}, "band_gap_eV": {"HSE06": 2.08, "screened hybrid": 2.58, "r²SCAN+rVV10": 1.7, "rev-vdW-DF2": 1.6, "r²SCAN+rVV10 with spin–orbit coupling": 1.41, "G₀W₀ from r²SCAN, on HSE06's structure": 2.35}, "valence_band_from_the_vacuum_eV": {"HSE06": -5.47, "screened hybrid": -5.77, "r²SCAN+rVV10": -5.34, "rev-vdW-DF2": -5.31, "r²SCAN+rVV10 with spin–orbit coupling": -5.09}, "static_screening_length_in_r²SCAN+rVV10_Å": 44.1, "formation_energy_eV_per_formula_unit": {"HSE06": -1.94, "r²SCAN+rVV10": -1.62, "rev-vdW-DF2": -1.48}}, "formation_energy_when_neutral_eV": {"from bcc Mo and bcc W": {"HSE06": -0.38, "r²SCAN+rVV10": -0.44, "rev-vdW-DF2": -0.38, "r²SCAN+rVV10 in the large cell": -0.44}, "on the two limits": "They are lower bounds, since a guest's own compounds with the host's elements may form first, which can raise them by several eV.", "W-rich, with Mo from bcc Mo": {"HSE06": -0.38, "r²SCAN+rVV10": -0.44, "rev-vdW-DF2": -0.38}, "Se-rich, with Mo from bcc Mo": {"HSE06": -2.33, "r²SCAN+rVV10": -2.06, "rev-vdW-DF2": -1.86}}, "charge_with_the_Fermi_level_at_mid_gap": {"HSE06": "0", "screened hybrid": "0", "r²SCAN+rVV10": "0", "rev-vdW-DF2": "0"}, "charges_stable_within_the_gap": {"HSE06": [0], "screened hybrid": [0, -1]}, "charge_transition_levels": [{"transition": "(0/-1)", "from_the_vacuum_eV": {"HSE06": -3.17, "screened hybrid": -3.21}, "above_the_valence_band_eV": {"HSE06": 2.3, "screened hybrid": 2.56}, "below_the_conduction_band_eV": {"HSE06": -0.23, "screened hybrid": 0.02}}], "agreement_of_the_methods": "HSE06, r²SCAN+rVV10 and rev-vdW-DF2 agree on the sign of the formation energy from the elements, and span 0.06 eV, or 14% of the largest. HSE06, screened hybrid, r²SCAN+rVV10 and rev-vdW-DF2 agree on its charge at mid-gap. From the vacuum, the 2 functionals' (0/-1) levels span 0.04 eV, or 2% of HSE06's gap.", "states": [{"charge": 0, "method": "HSE06", "net_spin_μB": 0, "structure": "One Mo lies on a site of W, with 6 Se at 2.52 Å and 6 W at 3.29 Å.", "Bader_charges_e": ["Mo +1.02"], "one_electron_levels_in_the_gap_eV": {"HSE06": [], "r²SCAN+rVV10 with spin–orbit coupling": []}, "nearest_atoms": ["Mo 0.00 0.00 0.00", "Se -1.64 -0.95 1.66", "Se -1.64 -0.95 -1.66", "Se 0.00 1.89 1.66", "Se 0.00 1.90 -1.66", "Se 1.64 -0.95 1.66", "Se 1.64 -0.95 -1.66", "W 1.64 2.85 0.00", "W -1.65 -2.84 0.00", "W -1.64 2.85 0.00", "W -3.29 0.00 0.00", "W 1.65 -2.84 0.00", "W 3.29 -0.01 0.00"]}, {"charge": -1, "method": "HSE06", "net_spin_μB": 1, "structure": "One Mo lies 0.15 Å sideways from a site of W, with 6 Se at 2.49 (×2) and 2.55 (×4) Å and 6 W at 3.17 (×2), 3.28 (×2) and 3.48 (×2) Å.", "largest_moments_μB": ["Mo 0.61", "W 0.09", "W 0.08", "W 0.05"], "Bader_charges_e": ["Mo +1.03"], "one_electron_levels_in_the_gap_eV": {"HSE06": ["1.50: up, filled, 42% on W, 32% on Se, 27% on Mo", "0.20: down, filled, 62% on W, 30% on Se, 8% on Mo"]}, "charge_correction_eV": 0.75, "nearest_atoms": ["Mo 0.00 0.00 0.00", "Se -0.16 1.95 1.63", "Se -0.16 1.95 -1.63", "Se -1.77 -0.84 1.63", "Se -1.77 -0.84 -1.63", "Se 1.57 -0.91 1.70", "Se 1.57 -0.91 -1.70", "W 1.54 -2.77 0.00", "W 3.17 0.05 0.00", "W -1.77 -2.76 0.00", "W 1.51 2.91 0.00", "W -1.84 2.95 0.00", "W -3.48 0.11 0.00"]}], "run_times": ["r²SCAN+rVV10 single point in our DFT code (48 atoms): 18 s on 4 vCPUs (AMD EPYC).", "r²SCAN+rVV10 rough relaxations of the search, up to eight in turn, in our DFT code, 15 runs (48 atoms): 40 to 4,037 s each on 4 vCPUs (AMD EPYC, Intel Xeon).", "relaxations with a learned potential, and not DFT (48 atoms): 10 s on one shared H100.", "relaxations with the learned potential PET-MAD, and not DFT (48 atoms): 94 s on 16 vCPUs (AMD EPYC).", "r²SCAN+rVV10 single point in our DFT code, 3 runs (108 atoms): 32 to 37 s each on 16 vCPUs (AMD EPYC).", "r²SCAN+rVV10 relaxation in our DFT code, 7 runs (108 atoms): 48 to 342 s each on 16 vCPUs (AMD EPYC, Intel Xeon).", "HSE06 single point in our DFT code (108 atoms): 14 s on one H200.", "HSE06 relaxation in our DFT code, 2 runs (108 atoms): 12 to 23 s each on one H200.", "HSE06 relaxation in our DFT code, 3 runs (108 atoms): 17 to 28 s each on one H100.", "HSE06 search for a lower electronic state in our DFT code (108 atoms): 49 s on one H200.", "r²SCAN+rVV10 search for a lower electronic state in our DFT code (108 atoms): 289 s on 16 vCPUs (AMD EPYC).", "screened hybrid single point in our DFT code (108 atoms): 24 s on one H100.", "screened hybrid single point with a search for a lower electronic state in our DFT code (108 atoms): 43 s on one H200.", "rev-vdW-DF2 single point in our DFT code (108 atoms): 27 s on 16 vCPUs (AMD EPYC).", "rev-vdW-DF2 relaxation with a search for a lower electronic state in our DFT code, 2 runs (108 atoms): 47 to 199 s each on 16 vCPUs (AMD EPYC).", "r²SCAN+rVV10 spin–orbit single point in our DFT code (108 atoms): 14 s on one H100.", "r²SCAN+rVV10 spin–orbit single point with a search for a lower electronic state in our DFT code (108 atoms): 20 s on one H200.", "r²SCAN+rVV10 single point in our DFT code (243 atoms): 13 s on one H200.", "r²SCAN+rVV10 relaxation in our DFT code (243 atoms): 16 s on one H200.", "HSE06 search for a lower electronic state in our DFT code (108 atoms): 49 s on one H100.", "screened hybrid single point with a search for a lower electronic state in our DFT code (108 atoms): 114 s on one H100."]}